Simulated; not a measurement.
{"series": "Hf0.5Zr0.5O2 with 1 Sr on cation sites and 1 anion vacancy, in a cell of 32 formula units, as a (111) film", "what_changes": "the strain", "about": "These values are gathered from the members' own records, and the series may have further members that aren't given here. A pair of members is compared in the methods that have both. The methods disagree on it if two put it in opposite orders, each by more than any stated margin, and it's otherwise too close to tell if one is within that margin. Signs are counted likewise. A percentage is null where the mean size is within the margin. Agreement between methods doesn't show that they're right.", "quantities": [{"quantity": "the monoclinic (P2₁/c) phase's energy over that of the polar phase in the film's named orientation, in meV per formula unit"}, {"quantity": "the tetragonal (P4₂/nmc) phase's energy over that of the polar phase in the film's named orientation, in meV per formula unit"}, {"quantity": "the best-oriented polar phase's energy over that of the polar phase in the film's named orientation, in meV per formula unit"}, {"quantity": "the polar phase's gap, in eV", "methods_and_checks": ["DFT, from structures that the learned potential PET-MAD proposed. Each semilocal functional has its own relaxations, and any other method is a single point on those of r²SCAN+rVV10. A film is a bulk cell, strained from its own composition's stress-free polar phase. The gap counts a defect's level. The nearest checks against measurements follow. The HSE06 gap, against a film of Hf0.5Zr0.5O2: 6% too high on 1 value (mark 10%). This met our marks."], "agreement": {"margin": 0.03, "all methods": {"on_each_pair's_order": {"agree": 2, "disagree": 0, "too_close_to_tell": 19}}, "r²SCAN against r²SCAN+rVV10": {"on_each_pair's_order": {"agree": 6, "disagree": 0, "too_close_to_tell": 15}, "mean_difference": 0.04, "mean_absolute_difference_as_percent_of_the_mean_size": 1.0}, "PBEsol against r²SCAN+rVV10": {"on_each_pair's_order": {"agree": 2, "disagree": 0, "too_close_to_tell": 19}, "mean_difference": -0.466, "mean_absolute_difference_as_percent_of_the_mean_size": 11.5}, "LDA against r²SCAN+rVV10": {"on_each_pair's_order": {"agree": 5, "disagree": 0, "too_close_to_tell": 16}, "mean_difference": -0.486, "mean_absolute_difference_as_percent_of_the_mean_size": 12.0}, "HSE06 against r²SCAN+rVV10": {"on_each_pair's_order": {"agree": 10, "disagree": 0, "too_close_to_tell": 11}, "mean_difference": 1.11, "mean_absolute_difference_as_percent_of_the_mean_size": 27.4}}}, {"quantity": "the barrier to uniform reversal by the tetragonal structure, in meV per formula unit"}, {"quantity": "the barrier to uniform reversal across the cation planes, in meV per formula unit"}, {"quantity": "the barrier on the lowest free path found, in meV per formula unit"}, {"quantity": "the polarisation that reverses by the tetragonal structure, in μC/cm²", "methods_and_checks": ["DFT, from structures that the learned potential PET-MAD proposed. Each semilocal functional has its own relaxations, and any other method is a single point on those of r²SCAN+rVV10. A film is a bulk cell, strained from its own composition's stress-free polar phase. The nearest checks against measurements follow, for r²SCAN+rVV10. The polarisation by the tetragonal route, against spontaneous ones inferred from Y-doped HfO2 films: 12% off on 3 values (mark 20%). This met our marks. That polarisation, against √3 times the remanent one of (111) HfO2 films with Ce, Y or Zr: 2.1 times as large on 5 values (mark 20%); the changes are 46% off; 2 of 2 go the right way. This missed our marks. A remanent value counts only the part of a film that is polar and switches."]}, {"quantity": "the polarisation that reverses across the cation planes, in μC/cm²", "methods_and_checks": ["DFT, from structures that the learned potential PET-MAD proposed. Each semilocal functional has its own relaxations, and any other method is a single point on those of r²SCAN+rVV10. A film is a bulk cell, strained from its own composition's stress-free polar phase. The nearest checks against measurements follow, for r²SCAN+rVV10. The polarisation by the tetragonal route, against spontaneous ones inferred from Y-doped HfO2 films: 12% off on 3 values (mark 20%). This met our marks. That polarisation, against √3 times the remanent one of (111) HfO2 films with Ce, Y or Zr: 2.1 times as large on 5 values (mark 20%); the changes are 46% off; 2 of 2 go the right way. This missed our marks. A remanent value counts only the part of a film that is polar and switches."], "agreement": {"margin": 0.3, "all methods": {"on_each_pair's_order": {"agree": 21, "disagree": 0}}, "PBEsol against r²SCAN+rVV10": {"on_each_pair's_order": {"agree": 21, "disagree": 0}, "mean_difference": 0.0714, "mean_absolute_difference_as_percent_of_the_mean_size": 0.4}, "LDA against r²SCAN+rVV10": {"on_each_pair's_order": {"agree": 21, "disagree": 0}, "mean_difference": -0.286, "mean_absolute_difference_as_percent_of_the_mean_size": 0.6}, "r²SCAN against r²SCAN+rVV10": {"on_each_pair's_order": {"agree": 15, "disagree": 0}, "mean_difference": 1.48, "mean_absolute_difference_as_percent_of_the_mean_size": 2.3}}}]}